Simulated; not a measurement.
{"formula": "La6NiTe2", "space_group": "P-62m", "property": "relaxed structure and formation energy", "method": {"name": "r²SCAN+rVV10", "program": "dft", "known_error": "On compounds with a large volume per atom in our tests, it missed measured formation enthalpies by 0.06 eV per atom and volumes by 1.7% on average. Its competing phases and elements may have used any of our builds. Put on one zero, their energies agreed within 0.13 meV per atom in nine of ten, but about one magnetic run in fifty ended in another state."}, "notes": ["A learned potential took the relaxation's first steps, and DFT finished it. No distortion of lower symmetry was looked for, except any that an order of spins or orbitals brings, so the crystal may be unstable against one.", "The values with spin–orbit coupling rest on a further run, with no atom moved and the spins started along c. All the others leave it out.", "The hull is built from a list of measured and predicted phases of these elements, in the same method. Most of those were relaxed by a learned potential and then loosely by DFT, which in a few left the potential's cell as it was.", "In our tests the cohesive energies of 22 transition metals missed by 0.4 eV per atom on average, and a compound carries its elements' errors in proportion.", "The states at the Fermi level are averaged over about 0.1 eV.", "A label such as La1 counts that element's sites, in the structure's order.", "Our list of phases has no other structure of this formula, so none was compared."], "caution": "Some of these results are doubtful; see the notes after them.", "structure": {"cell": {"a": 8.797, "c": 4.06}, "sites": [["La", "3f", 0.4205, 0, 0], ["La", "3g", 0.7631, 0, 0.5], ["Ni", "1a", 0, 0, 0], ["Te", "2d", "1/3", "2/3", 0.5]], "relaxed_in": "r²SCAN+rVV10", "before_relaxation": {"source": "a calculated one from the Alexandria database", "space_group": "P-62m", "cell": {"a": 8.855, "c": 4.049}, "sites": [["La", "3f", 0.4216, 0, 0], ["La", "3g", 0.7616, 0, 0.5], ["Ni", "1a", 0, 0, 0], ["Te", "2d", "1/3", "2/3", 0.5]]}}, "values": {"formation_energy_eV_per_atom": -0.878, "energy_above_hull_meV_per_atom": 16, "cohesive_energy_eV_per_atom": 4.8, "band_gap_eV": 0.0, "states_at_fermi_level_per_eV_per_atom": 0.97, "unenhanced_sommerfeld_coefficient_mJ_per_K2_per_mol_of_atoms": 2.28, "density_g_per_cm3": 7.0, "volume_Å3_per_atom": 30.23, "magnetic_order": "ferromagnetic", "kind_of_order_is_decided_in_this_method": true, "net_moment_μB_per_formula_unit": 0.67, "formation_energy_with_spin_orbit_eV_per_atom": -0.876, "band_gap_with_spin_orbit_eV": 0.0, "dimensions_of_bonding": 3, "is_polar": false, "nearest_neighbours_Å": {"La–Ni": 2.91, "La–Te": 3.33}, "neighbours": {"La1": "4 Te at 3.33 Å, 6 La (2 at 3.63 and 4 at 3.80 Å) and 1 Ni at 3.70 Å", "La2": "2 Ni at 2.91 Å (88° apart), 2 Te at 3.44 Å and 8 La (2 at 3.61, 2 at 3.63 and 4 at 3.80 Å)", "Ni": "9 La (6 at 2.91 and 3 at 3.70 Å)", "Te": "9 La (6 at 3.33 and 3 at 3.44 Å)"}, "lowest_mixture_of_other_formulas": [{"formula": "La2Te", "space_group": "I4/mmm", "share_of_atoms": 0.556, "formation_energy_eV_per_atom": -1.236, "structure_is_from": "Alexandria"}, {"formula": "La7Ni3", "space_group": "P6_3mc", "share_of_atoms": 0.37, "formation_energy_eV_per_atom": -0.19, "structure_is_from": "the Materials Project"}, {"formula": "LaTe", "space_group": "Fm-3m", "share_of_atoms": 0.074, "formation_energy_eV_per_atom": -1.842, "structure_is_from": "the Materials Project"}], "energy_above_that_mixture_meV_per_atom": 16}, "notes_on_the_results": {"notes": ["Through its 4 Te, La1 shares edges with 8 La, and corners with 16 La (La–Te–La 68 to 142°). Through its 2 Te, La2 shares edges with 2 La, and corners with 12 La (La–Te–La 68 to 142°). That count leaves out Ni.", "The formation energy is relative to double hcp La, ferromagnetic fcc Ni and trigonal Te.", "The relaxed crystal is itself among the listed phases, one from Alexandria.", "DFT often gives a metal weak moments that the real one lacks, so this one's may not be real.", "In its magnetic order, a distortion shifts atoms by up to 0.03 Å, which is averaged out in the structure that is given.", "Its states at the Fermi level have no value with spin–orbit coupling, since the ground state and the further runs with it and without it don't all have the same net moment, which may or may not be the coupling's doing."]}, "run_times": {"relaxation_and_ground_state": ["The learned potential PET-OMat, first guess at the structure, which DFT may not use (9 atoms): 10 s on 4 vCPUs (AMD EPYC).", "r²SCAN+rVV10 single point, 8 runs (9 atoms): from 15 s (144 k-points, light settings) to 93 s (144 k-points, spin-polarised, light settings) on 4 vCPUs (AMD EPYC), summing to 8.2 min.", "r²SCAN+rVV10 single point, 5 runs (spin-polarised): from 21 s (18 atoms, 80 k-points, light settings) to 94 s (9 atoms, 432 k-points) on 16 vCPUs (AMD EPYC), summing to 3.5 min.", "r²SCAN+rVV10 relaxation, 2 runs (9 atoms): 13 s (225 k-points, 4 steps) and 3.2 min (432 k-points, spin-polarised, 5 steps) on 16 vCPUs (AMD EPYC).", "r²SCAN+rVV10 single point with band energies (9 atoms, 432 k-points, bands at 156 k-points, spin-polarised): 1.9 min on 16 vCPUs (AMD EPYC).", "r²SCAN+rVV10 single point with density of states (9 atoms, 64 k-points, 512-point k-mesh for the density of states, spin-polarised): 48 s on 16 vCPUs (AMD EPYC).", "r²SCAN+rVV10+SOC single point with density of states (9 atoms, 64 k-points, 512-point k-mesh for the density of states): 2.3 min on 16 vCPUs (AMD EPYC).", "Together these used 3.7 vCPU-hours."]}}